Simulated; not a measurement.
{"formula": "MgCuIn4", "space_group": "I4/mcm", "property": "Bader charges", "method": {"name": "r²SCAN, with Bader's analysis of the density", "program": "our DFT code", "known_error": "In our tests on over 100 crystals, our DFT code's and VASP's mean charges of an element differed by 0.01 e in the median, and by about 0.3 e at most, in perchlorates, where our DFT code's match a calculation with all the electrons."}, "notes": ["A Bader charge is not an oxidation state: in a salt it's usually smaller, and in an alloy it also counts how the atoms share the space.", "Our own script averages the atoms' charges, and gives any maximum of the density on a bond between two like atoms of a non-metal or metalloid to those atoms.", "Electrons between the atoms, as in an electride, count as an atom's unless the density has a maximum there."], "structure": {"cell": {"a": 6.86, "c": 11.276}, "sites": [["Mg", "4c", 0, 0, 0], ["Cu", "4a", 0, 0, 0.25], ["In", "16l", 0.1569, 0.6569, 0.1406]], "relaxed_in": "r²SCAN", "starting_structure": "a calculated one from the Alexandria database"}, "values": {"mean_charges_e": {"Mg": 1.51, "Cu": -0.72, "In": -0.2}, "mean_basin_volumes_Å3": {"Mg": 7.1, "Cu": 18.7, "In": 26.7}}, "ground_state": {"method": "r²SCAN", "program": "our DFT code", "energy_above_hull_meV_per_atom": 40, "magnetic_order": "none"}, "run_times": {"this_property": ["Our DFT code, r²SCAN single point with Bader charges (12 atoms, 7×7×7 k-mesh): 41 s on 4 vCPUs (AMD EPYC)."]}}